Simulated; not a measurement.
{"material": "amorphous SiO₂/largely crystalline HfO₂ with an oxide layer of 75% Zr and 25% B", "family": "dipole layers between amorphous silica and largely crystalline hafnia", "design": {"dopant": "B", "codopant": "Zr", "share": 75}, "added_cations_1e14_per_cm2": {"B": 1.81, "Zr": 5.44}, "method": "Learned potentials made this structure. NEP89 quenched the two films, and PET-MAD relaxed them, and then, with every mass set to 25 u, melted the middle of the stack at 5000 K, held it at 3200 K for 4.5 ps, cooled it to 1400 K in 9 ps and then to 100 K, and relaxed it. r²SCAN at 500 eV (PAW, Γ point, dipole correction) then relaxed it for up to 12 steps, towards 0.12 eV/Å. Atoms tagged 0 stayed where the potentials put them, and those tagged 2 moved as one body. The undoped stacks' and crystalline oxides' values were calculated beforehand in the DFT code, with the same PAW files. A threshold shift is the vacuum step of a blank, which is the same stack with a layer of HfO₂, less this stack's.", "check_against_measurements": "This method missed its check: for six elements, differences between mean shifts were 0.32 V off, where 0.25 was allowed and predicting no change gives 0.44. That supports a large change's direction, and not its size. The other quantities are unchecked. No measured shift was compared for B. No measured shift was compared for Zr.", "limits": "There is no silicon channel, gate metal or fixed charge, and the layer was put at the interface by hand. The potentials have no explicit long-range electrostatics. PET-MAD's energies favour large dipoles more than r²SCAN's do, so it probably exaggerates differences between layers. The slab's free faces can set its gap. The melt's height is fixed by an assumed volume for each oxide, which the added thickness mostly repeats.", "note": "This is one small glass. Its step scatters from glass to glass by 0.6 to 1.2 V, depending on the layer, so only the mean of many is a prediction. A state's shares are as the DFT code divides it among the atoms, and another division would give other shares.", "zero_of_the_shifts": "The blank only adds HfO₂ to HfO₂, which should shift nothing, yet its vacuum step lies 0.26 ± 0.05 V from that of the stack with no layer, for an unknown cause. So the zero of these shifts is unsure by about that much, and those from the blank were mostly more negative than the measured ones. This layer's mean shift is negative from the blank and positive from the stack with no layer, so the calculation doesn't show which way it moves a threshold.", "threshold_shift_of_all_cells_V": {"mean": -0.106, "standard_error": 0.074, "cells": 128, "mean_from_the_stack_with_no_layer": 0.158}, "r2SCAN": {"vacuum_step_hafnia_less_silica_eV": -1.372, "slab_gap_eV": 4.163, "highest_filled_state_shares": {"O": 0.95, "Si": 0.0, "Hf": 0.03, "Zr": 0.01, "B": 0.01}, "lowest_empty_state_shares": {"O": 0.34, "Si": 0.01, "Hf": 0.06, "Zr": 0.59, "B": 0.0}, "threshold_shift_V": 0.002, "largest_force_left_eV_per_angstrom": 0.081, "dopants": {"B": {"effective_coordination_number": 2.98, "oxygen_bond_angstrom": 1.371, "share_of_its_oxygens_on_Si": 0.5, "share_of_its_oxygens_on_Hf": 0.33}, "Zr": {"effective_coordination_number": 4.87, "oxygen_bond_angstrom": 2.057, "share_of_its_oxygens_on_Si": 0.3, "share_of_its_oxygens_on_Hf": 0.61}}, "Si_O_Si_bridges": 43, "oxygens_on_one_Si": 10, "O_O_bonds": 0}, "structure_from_the_learned_potentials": {"cell_angstrom": [10.5, 10.5, 29.0], "elements": "O O Si O O O O Si Si O O Si O O O Si O O Si Si Si O O Si O O O Si O O Si Si O O O O O Si Si O O O Si Si O O Si O O Si O O O O O O O O O Si O Si Si O O O O Si Si O O Si Hf O O O Hf Hf O O O Hf O Hf O Hf Hf O O Hf Hf O O O O Hf O O O O Hf Hf O Hf Hf O O O O O O O O O Hf Hf Hf Hf O O O O O Hf O O Hf O O O O Hf O O O Hf Hf O O O Hf O O O Zr Zr B O O O Zr O O O O O O O O B Zr O O Zr O O Zr", "tags": "10001011101011000110110111110011001110110101000100010101111001010000100011221212111121222222212221121212211211221112122212211111111212221122122111111111111111111111111", "positions_angstrom": [[1.365, 9.264, 16.085], [0.514, 7.755, 8.012], [7.578, 5.099, 6.05], [5.448, 2.96, 7.404], [0.297, 10.478, 10.985], [6.96, 9.418, 5.833], [9.286, 6.629, 12.646], [9.629, 2.871, 12.098], [2.637, 0.571, 9.418], [1.35, 4.02, 5.466], [1.284, 9.962, 13.515], [0.034, 3.964, 6.45], [1.351, 1.542, 9.362], [4.702, 9.213, 12.636], [3.249, 5.728, 5.696], [6.077, 6.374, 8.304], [7.47, 6.648, 5.476], [10.061, 6.102, 9.99], [10.388, 1.144, 9.914], [3.808, 7.034, 6.46], [5.109, 4.945, 10.664], [0.027, 1.745, 12.895], [5.039, 7.69, 5.631], [6.566, 2.613, 11.875], [1.357, 6.49, 11.844], [5.43, 9.719, 10.172], [9.658, 2.414, 10.549], [6.107, 8.866, 13.368], [6.71, 7.757, 7.737], [0.316, 5.029, 7.642], [6.625, 0.269, 9.81], [2.303, 9.66, 14.784], [4.504, 6.445, 7.834], [2.979, 3.756, 7.537], [5.631, 1.849, 12.928], [6.631, 1.528, 16.217], [10.282, 4.341, 12.122], [4.164, 3.02, 8.361], [10.327, 5.91, 11.627], [8.065, 2.767, 12.51], [4.05, 3.232, 5.213], [2.057, 6.156, 9.349], [5.555, 2.891, 5.798], [0.119, 0.138, 12.602], [9.461, 0.794, 8.644], [3.743, 1.508, 8.77], [9.966, 0.881, 7.115], [3.13, 0.126, 10.908], [0.534, 10.145, 6.802], [2.902, 4.169, 5.946], [2.411, 9.718, 8.542], [6.016, 6.066, 9.887], [6.595, 4.036, 5.286], [1.026, 1.953, 16.152], [0.008, 2.388, 6.838], [7.279, 8.652, 12.276], [6.136, 7.494, 14.253], [4.501, 3.856, 9.666], [3.314, 8.052, 10.743], [0.559, 6.25, 8.653], [9.084, 4.483, 5.885], [4.15, 9.377, 11.114], [1.488, 8.949, 7.456], [6.487, 1.762, 10.469], [8.576, 0.774, 6.305], [6.12, 1.372, 5.623], [6.996, 5.216, 7.586], [7.029, 0.372, 6.559], [2.628, 6.586, 10.82], [2.605, 8.134, 6.57], [6.599, 0.377, 8.183], [6.583, 7.89, 6.113], [6.759, 1.99, 18.361], [8.744, 8.528, 15.268], [6.399, 5.555, 23.779], [1.48, 0.307, 21.972], [9.551, 3.918, 19.645], [2.591, 9.054, 22.254], [3.048, 8.162, 14.771], [9.257, 3.805, 21.774], [5.614, 3.948, 18.186], [4.16, 4.377, 16.568], [6.459, 10.128, 14.345], [4.071, 3.646, 19.697], [3.957, 2.057, 23.743], [7.094, 5.62, 18.0], [0.005, 0.303, 23.36], [4.01, 0.308, 21.779], [9.206, 2.056, 23.734], [2.594, 2.056, 22.263], [7.841, 5.554, 22.251], [9.204, 5.559, 23.73], [6.401, 9.05, 23.779], [3.056, 3.422, 17.931], [1.148, 2.055, 23.787], [5.256, 0.301, 23.364], [4.008, 3.804, 21.779], [0.321, 3.919, 17.901], [10.415, 6.085, 15.302], [6.727, 3.802, 21.972], [6.727, 8.907, 18.702], [5.254, 7.302, 23.357], [3.421, 7.98, 17.674], [5.255, 3.803, 23.364], [7.843, 2.054, 22.256], [6.227, 8.778, 16.695], [0.097, 2.132, 19.765], [1.478, 3.805, 21.973], [8.266, 3.801, 17.9], [0.122, 9.065, 19.82], [9.255, 7.303, 21.767], [6.727, 0.303, 21.969], [2.801, 2.101, 20.135], [7.99, 5.572, 16.001], [1.434, 2.079, 18.146], [0.002, 3.804, 23.362], [9.662, 7.278, 19.639], [2.591, 5.556, 22.257], [1.147, 5.557, 23.781], [9.259, 0.308, 21.772], [5.245, 9.064, 20.056], [4.005, 7.302, 21.773], [6.4, 2.051, 23.783], [9.463, 0.327, 19.63], [2.849, 0.454, 18.154], [5.514, 5.906, 16.528], [4.19, 0.345, 19.674], [8.049, 1.984, 19.971], [7.953, 5.396, 19.987], [0.694, 7.383, 17.904], [0.286, 0.341, 18.092], [0.002, 7.304, 23.354], [2.755, 9.069, 20.068], [1.474, 7.305, 21.962], [3.958, 9.052, 23.729], [7.841, 9.053, 22.249], [9.677, 4.461, 16.363], [8.118, 9.116, 20.16], [6.725, 7.304, 21.962], [1.149, 9.051, 23.779], [4.018, 7.426, 19.643], [9.206, 9.055, 23.724], [3.956, 5.557, 23.734], [9.681, 3.027, 15.117], [1.445, 7.126, 16.073], [1.556, 9.3, 18.3], [8.165, 9.61, 11.835], [8.253, 7.337, 18.179], [3.828, 5.633, 11.368], [6.066, 4.154, 11.69], [5.149, 1.354, 14.762], [3.477, 0.243, 14.948], [9.147, 9.934, 12.739], [8.133, 0.102, 17.99], [5.703, 0.257, 18.348], [4.436, 3.149, 15.165], [0.067, 5.578, 19.964], [7.973, 10.196, 10.61], [9.568, 0.72, 15.437], [10.32, 1.858, 15.544], [8.387, 6.887, 14.447], [5.797, 6.942, 18.895], [5.364, 2.094, 19.886], [7.93, 10.284, 15.916], [2.922, 5.812, 16.018], [3.324, 5.55, 20.01], [4.726, 7.652, 16.043]]}, "structure_after_r2SCAN": {"cell_angstrom": [10.5, 10.5, 29.0], "elements": "O O Si O O O O Si Si O O Si O O O Si O O Si Si Si O O Si O O O Si O O Si Si O O O O O Si Si O O O Si Si O O Si O O Si O O O O O O O O O Si O Si Si O O O O Si Si O O Si Hf O O O Hf Hf O O O Hf O Hf O Hf Hf O O Hf Hf O O O O Hf O O O O Hf Hf O Hf Hf O O O O O O O O O Hf Hf Hf Hf O O O O O Hf O O Hf O O O O Hf O O O Hf Hf O O O Hf O O O Zr Zr B O O O Zr O O O O O O O O B Zr O O Zr O O Zr", "tags": "10001011101011000110110111110011001110110101000100010101111001010000100011221212111121222222212221121212211211221112122212211111111212221122122111111111111111111111111", "positions_angstrom": [[0.952, 9.412, 15.976], [0.514, 7.755, 8.012], [7.578, 5.099, 6.05], [5.448, 2.96, 7.404], [0.16, 10.592, 10.964], [6.96, 9.418, 5.833], [9.159, 6.826, 12.534], [9.472, 2.966, 12.038], [2.586, 0.607, 9.374], [1.35, 4.02, 5.466], [1.064, 10.058, 13.435], [0.034, 3.964, 6.45], [1.322, 1.597, 9.303], [4.481, 9.309, 12.587], [3.249, 5.728, 5.696], [6.077, 6.374, 8.304], [7.47, 6.648, 5.476], [10.016, 6.138, 9.951], [10.356, 1.258, 9.882], [3.808, 7.034, 6.46], [5.046, 4.997, 10.646], [-0.148, 1.854, 12.869], [5.039, 7.69, 5.631], [6.402, 2.631, 11.81], [1.264, 6.487, 11.837], [5.27, 9.727, 10.111], [9.652, 2.559, 10.477], [5.857, 8.969, 13.346], [6.71, 7.757, 7.737], [0.316, 5.029, 7.642], [6.486, 0.269, 9.791], [1.984, 9.75, 14.74], [4.504, 6.445, 7.834], [2.979, 3.756, 7.537], [5.398, 1.943, 12.843], [6.197, 1.697, 16.119], [10.039, 4.461, 12.138], [4.164, 3.02, 8.361], [10.2, 6.008, 11.6], [7.916, 2.713, 12.386], [4.05, 3.232, 5.213], [2.035, 6.124, 9.356], [5.555, 2.891, 5.798], [-0.088, 0.252, 12.56], [9.461, 0.794, 8.644], [3.743, 1.508, 8.77], [9.966, 0.881, 7.115], [2.987, 0.178, 10.885], [0.534, 10.145, 6.802], [2.902, 4.169, 5.946], [2.411, 9.718, 8.542], [5.99, 6.099, 9.888], [6.595, 4.036, 5.286], [0.564, 2.17, 16.015], [0.008, 2.388, 6.838], [7.103, 8.697, 12.338], [5.809, 7.612, 14.218], [4.454, 3.899, 9.648], [3.166, 8.079, 10.713], [0.559, 6.25, 8.653], [9.084, 4.483, 5.885], [3.984, 9.413, 11.055], [1.488, 8.949, 7.456], [6.316, 1.768, 10.418], [8.576, 0.774, 6.305], [6.12, 1.372, 5.623], [6.996, 5.216, 7.586], [7.029, 0.372, 6.559], [2.543, 6.593, 10.832], [2.605, 8.134, 6.57], [6.599, 0.377, 8.183], [6.583, 7.89, 6.113], [6.18, 2.2, 18.243], [8.368, 8.677, 15.233], [5.761, 5.741, 23.618], [0.842, 0.493, 21.812], [8.976, 4.105, 19.508], [1.953, 9.24, 22.094], [2.65, 8.228, 14.696], [8.619, 3.991, 21.614], [5.07, 4.125, 18.057], [3.668, 4.459, 16.378], [6.181, 10.279, 14.248], [3.484, 3.835, 19.534], [3.319, 2.243, 23.582], [6.576, 5.8, 17.803], [-0.634, 0.49, 23.199], [3.372, 0.494, 21.618], [8.567, 2.242, 23.574], [1.956, 2.243, 22.103], [7.203, 5.74, 22.09], [8.566, 5.746, 23.57], [5.762, 9.236, 23.619], [2.541, 3.548, 17.756], [0.51, 2.241, 23.626], [4.617, 0.487, 23.203], [3.369, 3.99, 21.619], [-0.207, 4.096, 17.798], [9.994, 6.243, 15.207], [6.088, 3.988, 21.811], [6.162, 9.095, 18.554], [4.616, 7.488, 23.197], [2.838, 8.074, 17.509], [4.617, 3.989, 23.204], [7.205, 2.24, 22.096], [5.717, 8.98, 16.55], [-0.493, 2.309, 19.636], [0.839, 3.991, 21.813], [7.734, 3.985, 17.734], [-0.454, 9.267, 19.694], [8.616, 7.49, 21.607], [6.089, 0.489, 21.809], [2.192, 2.301, 19.969], [7.565, 5.787, 15.852], [0.887, 2.257, 18.035], [-0.636, 3.991, 23.202], [9.094, 7.474, 19.496], [1.953, 5.742, 22.096], [0.508, 5.743, 23.62], [8.62, 0.494, 21.612], [4.662, 9.225, 19.896], [3.367, 7.488, 21.612], [5.762, 2.237, 23.623], [8.9, 0.51, 19.495], [2.297, 0.617, 18.023], [5.04, 5.969, 16.297], [3.625, 0.522, 19.532], [7.456, 2.171, 19.825], [7.359, 5.574, 19.817], [0.13, 7.572, 17.798], [-0.273, 0.533, 17.94], [-0.636, 7.49, 23.194], [2.172, 9.23, 19.908], [0.836, 7.491, 21.802], [3.319, 9.238, 23.569], [7.203, 9.239, 22.088], [9.2, 4.623, 16.232], [7.533, 9.289, 20.021], [6.087, 7.49, 21.801], [0.511, 9.237, 23.619], [3.443, 7.592, 19.47], [8.568, 9.241, 23.564], [3.317, 5.743, 23.574], [9.231, 3.236, 14.935], [1.028, 7.26, 16.027], [0.987, 9.485, 18.172], [7.988, 9.645, 11.841], [7.696, 7.523, 18.038], [3.778, 5.685, 11.371], [5.998, 4.2, 11.659], [4.792, 1.481, 14.652], [3.193, 0.277, 14.944], [8.968, 10.014, 12.712], [7.606, 0.237, 17.878], [5.159, 0.45, 18.231], [3.944, 3.217, 14.982], [-0.518, 5.767, 19.84], [7.8, 10.183, 10.603], [9.126, 0.931, 15.282], [9.873, 2.071, 15.38], [8.112, 7.065, 14.307], [5.196, 7.127, 18.625], [4.765, 2.28, 19.753], [7.558, 10.439, 15.83], [2.396, 5.856, 15.902], [2.735, 5.731, 19.844], [4.306, 7.756, 15.941]]}, "run_times": ["melt and quench of 2 cells with the learned potential PET-MAD, 64 runs (167 atoms): 2,121 to 6,222 s each on 4 vCPUs (AMD EPYC, Intel Xeon).", "r²SCAN relaxation, 128 runs (167 atoms): 126 to 1,137 s each on 16 vCPUs (AMD EPYC, Intel Xeon).", "HSE06 single point, 4 runs (167 atoms): 639 to 1,405 s each on 16 vCPUs (AMD EPYC, Intel Xeon)."]}